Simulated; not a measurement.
{"step": "SiH4* → SiH3* + H*", "covered_by": "acac*, 4 in the cell, or 2.3 a nm²", "abbreviations": {"acac": "acetylacetonate, C5H7O2"}, "face": "Mo(110)", "about": "Part of a network of reactions for the thermal atomic layer deposition of Mo on itself. The slab was cut from the crystal at rev-vdW-DF2's lattice (a = 3.149 Å), and is 6.7 Å thick, with its lowest 50% of atoms held. In rev-vdW-DF2's tests of this slab with Cl, CO and an adatom, a finer k-mesh than the energies' moved an energy of adsorption by up to 0.03 eV (1.5%), a wider cell (where the site was the same) by 0.02 eV (0.8%), and more held layers by 0.02 eV (0.9%), where the percentages are of those energies' mean size. ", "method": "Plane-wave PAW DFT in our DFT code. rev-vdW-DF2 made the structures and vibrations, from starts that learned potentials proposed, and r²SCAN+rVV10, optB88-vdW and RPBE are single points on those structures. optB88-vdW is close kin to rev-vdW-DF2, so their agreement shows little. RPBE has no dispersion, so it binds large fragments too weakly, to the slab and to each other. A star marks what is adsorbed. Energies are electronic, with no zero-point energy unless they say so. PET-MAD ran with D3 dispersion. The slab is Mo100, with its lowest 50 atoms held, in a cell of 1.75 nm² by 25 Å, with a dipole correction. Its k-mesh is 2×2 shifted for structures and 3×3 for energies, which are extrapolated from a Gaussian smearing of 0.2 eV. Each energy had a search for lower electronic states. rev-vdW-DF2's also tested for a magnet, and the other methods have spin only where it found one. In a bond or a structure the slab's atoms are marked (s) and the layer's (l), and z is from the slab's highest atom under the layer alone. Atoms count as bonded within 1.22 times the sum of their covalent radii plus 0.1 Å, and hollows of different stacking aren't told apart. Wavenumbers are with the slab held still, so by the reduced mass the stretch of a bond to one of its atoms is too low, by up to about half where that atom is much the lighter. The layer is held still too, so the stretch of a heavy atom's bond to one of its light atoms can be several times too low. The layer's copies are spectators, and whatever the equation names is added to them. Every structure has that same count, which stay whole on the slab but are arranged anew, and its energy is taken against the layer alone, as its own search arranged it, which needn't be the lowest way. What is added can squeeze the spectators into the rest of a small cell, which can cost more than on a wide face at this coverage. Only a metal atom that is added, bare or in a complex, may bond to spectators, and not if one of its ligands is their like. Any other bond to one counts as another species, and so as another step. Whether such a layer would form, or last at a process's temperature, isn't tested here. Each reactant and product is at its lowest found, in a cell of its own with the whole layer. But SiH4* was sought by landing the free molecule, so a lower form may lie behind a barrier. A path may pass through such a form, and the values still count from the given one.", "the_layer_alone_in_rev-vdW-DF2": {"copies_by_their_bonds": {"C to 1 Mo (×2); C to 2 Mo; O to 2 Mo (×2)": 3, "C to 2 Mo (×3); O to 2 Mo; O to 3 Mo": 1}}, "search": "The learned potential PET-MAD began 18 scans and 40 guesses with the bonds half made, tried tops in 64 further arrangements of the spectators, and refined the lowest. DFT tried 3 of its lowest paths, and a lower one may exist. Moves between sites, of the spectators too, are taken to be faster than the step.", "known_errors": ["Against 15 barriers of small molecules on Ru, Rh, Ir and NiAl, derived from measurements (three are those of functionals that match molecular beams, one of them RPBE), the mean absolute error was 0.41 eV (46% of the mean size) in rev-vdW-DF2, 0.50 (55%) in r²SCAN+rVV10, 0.35 (39%) in optB88-vdW and 0.16 (18%) in RPBE. On average rev-vdW-DF2 put the 7 from the gas 0.56 eV (77%) too low, the 5 splittings on the surface 0.29 eV (31%) too low and the 3 recombinations 0.28 eV (22%) too high. In rev-vdW-DF2, 29 differences between them of over 0.2 eV (0.87 on average) were 58% off, and 86% had the right sign. So rev-vdW-DF2 missed our pass mark (0.2 eV and 25%, with differences under 50% off and 85% right in sign). RPBE met it. Trends between faces are barely tested. No measured case had a halogen, a precursor or a large ligand, or was on Mo or a silicide.", "That check is of clean faces. Among spectators only two values were checked, water's binding among O on Ru and CO's barrier to burning among O on Rh (with 0.44 of a layer, against the measured 0.5), and the mean absolute error was 0.18 eV (20% of the mean size) in rev-vdW-DF2, 0.33 (37%) in r²SCAN+rVV10, 0.18 (21%) in optB88-vdW and 0.27 (30%) in RPBE. These are too few for a pass.", "A lower arrangement may exist. A fragment that is no step's reactant has seldom had such a start.", "Of 161 random states and tops on covered faces, a search twice as long from another seed found one lower by over 0.1 eV for 29 (18%), by 1.12 eV at most, and only a higher one for 25. It found one for 1 of the 2 that had none.", "In 14 random cases with no spin in the narrower cells, VASP's r²SCAN+rVV10 gave the saddles' heights over their two ends within 0.008 eV of this program's on average (1.0% of their mean size), and 0.04 eV at worst."], "outcome": "On the lowest proposed path DFT found no saddle, and its start relaxed straight to the products. The top is no stationary point: DFT relaxed it with its reacting coordinates held where PET-MAD's path was highest, and with springs on any other bond within the adsorbate that was about to part.", "top_above_the_reactants_eV": {"covered": {"rev-vdW-DF2": 0.05, "r²SCAN+rVV10": 0.09, "optB88-vdW": 0.04, "RPBE": 0.03, "range": "0.06 eV, of values near zero (0.05 eV without RPBE)"}, "clean": {"rev-vdW-DF2": 0.0, "r²SCAN+rVV10": 0.0, "optB88-vdW": 0.0, "RPBE": 0.0}}, "top_above_the_free_molecule_eV": {"covered": {"rev-vdW-DF2": -2.21, "r²SCAN+rVV10": -2.58, "optB88-vdW": -1.92, "RPBE": -1.23, "range": "1.35 eV, 68% of their mean size (0.66 eV without RPBE)", "signs": "agree"}, "clean": {"rev-vdW-DF2": -2.45, "r²SCAN+rVV10": -2.78, "optB88-vdW": -2.26, "RPBE": -1.83}}, "top_above_the_products_eV": {"covered": {"rev-vdW-DF2": 0.37, "r²SCAN+rVV10": 0.53, "optB88-vdW": 0.25, "RPBE": 0.25, "range": "0.28 eV, 80% of their mean size (0.28 eV without RPBE)"}, "clean": {"rev-vdW-DF2": 0.37, "r²SCAN+rVV10": 0.4, "optB88-vdW": 0.36, "RPBE": 0.36}}, "reaction_energy_eV": {"covered": {"rev-vdW-DF2": -0.32, "r²SCAN+rVV10": -0.44, "optB88-vdW": -0.21, "RPBE": -0.22, "range": "0.23 eV, 77% of their mean size (0.23 eV without RPBE)", "signs": "agree"}, "clean": {"rev-vdW-DF2": -0.37, "r²SCAN+rVV10": -0.39, "optB88-vdW": -0.36, "RPBE": -0.36}}, "entrance": "PET-MAD pressed the molecule through the layer onto the slab and lifted it off in several ways, and DFT relaxed only the highest point of the lowest one or two, with the height of its centre held and springs that keep its bonds from stretching far, which can raise it. A point whose layer then moved by over 0.8 Å is passed over, so the easiest way in may be lower. It lay 6.0 Å from the slab, and at -0.11 eV against the free molecule in rev-vdW-DF2. So no clear barrier over the gas was seen, but the potential may hide one further in. The layer moved by up to 0.4 Å in that relaxation, so a point further in may lie higher.", "rates": {"about": "By transition-state theory, at kT/h over the highest in free energy of the top and the two sides, with no tunnelling, diffusion or count of equivalent paths. Where two fragments meet, a constant is per site, and is to be multiplied by both coverages. The adsorbate's atoms vibrate harmonically on a rigid slab, with imaginary modes and those under 50 cm⁻¹ raised to that, which understates the entropy of what is loosely bound. They leave out the layer's own vibrations and the entropy of its arrangements.", "°C": [200, 300, 400], "forward": {"rev-vdW-DF2_zero_point_change_to_the_top_eV": -0.02, "rev-vdW-DF2_prefactor_over_the_top_at_300_°C_per_s": "6.1e+12", "log10_rate_constant_per_s": {"rev-vdW-DF2": [12.5, 12.6, 12.6], "r²SCAN+rVV10": [12.1, 12.2, 12.3], "optB88-vdW": [12.5, 12.6, 12.7], "RPBE": [12.6, 12.7, 12.7], "range": [0.5, 0.5, 0.4], "range_without_RPBE": [0.4, 0.4, 0.4]}}, "backward": {"rev-vdW-DF2_zero_point_change_to_the_top_eV": -0.02, "rev-vdW-DF2_prefactor_over_the_top_at_300_°C_per_s": "9.2e+12", "log10_rate_constant_per_s": {"rev-vdW-DF2": [9.1, 9.8, 10.3], "r²SCAN+rVV10": [7.4, 8.4, 9.1], "optB88-vdW": [10.4, 10.9, 11.2], "RPBE": [10.4, 10.9, 11.2], "range": [3.0, 2.5, 2.1], "range_without_RPBE": [3.0, 2.5, 2.1]}}, "from_the_gas": {"about": "Of an ideal gas that is trapped at every collision, and then either leaves or takes this step, on 15 sites a nm². It assumes a free way to where the path begins, which may be a ready hole in the layer, so the real chance may be orders of magnitude lower.", "collisions_per_site_and_s_at_10_Pa": [14000.0, 13000.0, 12000.0], "log10_chance_per_collision_if_the_way_in_is_free": {"rev-vdW-DF2": [0.0, 0.0, 0.0], "r²SCAN+rVV10": [0.0, 0.0, 0.0], "optB88-vdW": [0.0, 0.0, 0.0], "RPBE": [0.0, 0.0, 0.0], "range": [0.0, 0.0, 0.0], "range_without_RPBE": [0.0, 0.0, 0.0]}}}, "in_rev-vdW-DF2": {"apart": {"SiH4*": "Si to 3 Mo; H to 1 Mo (×3)", "H*": "H to 3 Mo", "SiH3*": "Si to 3 Mo; H to 1 Mo (×2)"}, "along_the_path": {"top": {"eV_against_the_top_on_the_structures_mesh": 0.0, "parting_Si1–H5_Å": 1.76, "bonded": "Si to 3 Mo; H to 1 Mo (×3)"}, "after": {"eV_against_the_top_on_the_structures_mesh": -0.29, "parting_Si1–H5_Å": 3.1, "bonded": "Si to 3 Mo; H to 1 Mo (×2); H to 3 Mo"}}, "at_the_top": {"bonds_to_the_slab_Å": {"Si1–Mo(s)": [2.51, 2.52, 2.55], "H2–Mo(s)": [1.86], "H3–Mo(s)": [1.83], "H5–Mo(s)": [1.82]}, "own_bonds_Å": {"Si1–H2": 1.71, "Si1–H3": 1.73, "Si1–H4": 1.5, "Si1–H5": 1.76}, "bader_charge_e": -0.68, "bader_charges_e": {"Si1": 1.5, "H2": -0.53, "H3": -0.52, "H4": -0.64, "H5": -0.49}, "work_function_eV": {"the_layer_alone": 3.74, "with_it": 3.74}, "wavenumbers_cm-1": "71 175 238 335 357 489 605 638 937 1014 1043 1440 1537 1562 2092", "to_the_nearest_spectators_Å": ["H3–H(l) 2.35", "H5–H(l) 2.58", "Si1–H(l) 3.09"], "structure_Å": "Si1 0.00 0.00 1.76; H2 -1.32 1.09 1.76; H3 1.51 0.84 1.70; H4 0.06 -0.06 3.25; H5 -0.44 -1.70 1.71; Mo(s) -0.45 -1.62 -0.11; Mo(s) -1.42 1.04 -0.09; Mo(s) 1.40 0.93 -0.13; H(l) 3.18 -0.36 2.82; H(l) 0.69 -3.71 2.89; H(l) 0.26 2.80 3.04"}}, "notes": ["Some of the clean face's values are from a cell of another width.", "The clean face's top is no saddle."], "doubts": ["Some of these results are doubtful; see the notes after them."], "notes_on_the_results": {"doubts": ["In rev-vdW-DF2 3 of 5 starts of SiH4* didn't stay as they were. The lowest of those became SiH3* + H*, 0.24 eV below the given state, which may be short-lived.", "On PET-MAD 31 of 56 starts of SiH4* broke up, so it may split where it reaches the slab, as most of those starts put it in a ready hole in the layer. Its state is only the lowest that stayed whole.", "In rev-vdW-DF2 1 of 2 starts of SiH4* on the clean face didn't stay as they were. The lowest of those became SiH3* + H*, 0.32 eV below the given state, which may be short-lived.", "On PET-MAD 29 of 32 starts of SiH4* on the clean face broke up, so it may split as it lands. Its state is only the lowest that stayed whole."]}, "run_times": ["a search for a fragment's layers with the learned potential PET-MAD (212 atoms): 4,289 s on 16 vCPUs (AMD EPYC).", "anneals by molecular dynamics, and relaxations with a learned potential, and not DFT (156 atoms): 136 s on one shared H100.", "relaxations with a learned potential, and not DFT (156 atoms): 3 s on one shared H100.", "rev-vdW-DF2 relaxation of a slab in our DFT code, 4 runs (156 atoms): 498 to 811 s each on 16 vCPUs (AMD EPYC).", "a run of our DFT code that needed more memory, 3 runs (156 to 161 atoms): 304 to 431 s each on 16 vCPUs (AMD EPYC, Intel Xeon).", "rev-vdW-DF2 single point on a slab in our DFT code, with a search for lower electronic states, 3 runs (156 to 161 atoms): 270 to 485 s each on 32 vCPUs (AMD EPYC).", "a search for a fragment's poses with the learned potential PET-MAD (105 atoms): 408 s on 16 vCPUs (Intel Xeon).", "a search for a step's saddles with the learned potential PET-MAD, 2 runs (105 to 161 atoms): 1,335 to 2,169 s each on 16 vCPUs (AMD EPYC, Intel Xeon).", "a search for a fragment's poses among spectators with the learned potential PET-MAD (161 atoms): 1,327 s on 16 vCPUs (AMD EPYC).", "rev-vdW-DF2 search for a saddle and its ends in our DFT code, with the learned potential PET-MAD choosing the steps (161 atoms): 11,318 s on 16 vCPUs (Intel Xeon).", "r²SCAN+rVV10 single point on a slab in our DFT code, with a search for lower electronic states, 2 runs (156 to 161 atoms): 344 to 420 s each on 16 vCPUs (AMD EPYC).", "optB88-vdW single point on a slab in our DFT code, with a search for lower electronic states, 2 runs (156 to 161 atoms): 179 to 220 s each on 16 vCPUs (AMD EPYC, Intel Xeon).", "RPBE single point on a slab in our DFT code, with a search for lower electronic states, 2 runs (156 to 161 atoms): 98 to 149 s each on 16 vCPUs (AMD EPYC).", "rev-vdW-DF2 single point on a slab in our DFT code, with a search for lower electronic states (156 atoms): 78 s on 16 vCPUs (AMD EPYC).", "rev-vdW-DF2 force constants of an adsorbate by finite differences in our DFT code (161 atoms): 1,249 s on 16 vCPUs (Intel Xeon)."]}